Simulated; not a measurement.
{"formula": "Ca2CoAuN", "space_group": "P4/mmm", "property": "plasma frequency and Fermi velocity", "method": {"name": "r²SCAN", "program": "The DFT code and BoltzTraP2 26.3.1", "known_error": "In our tests on 28 metals, its plasma frequencies missed the measured ones by 13% in the median and were mostly too high, most of all in the magnets Fe and FeSn, at 1.7 and 2.6 times the measured."}, "notes": ["BoltzTraP2 interpolated the bands from 700 irreducible k-points. The sums over the Fermi surface are at 300 K, without spin–orbit coupling. The plasma frequency is Drude's, unscreened. All electrons are taken to have one mean free path λ, which isn't calculated. Correlations that make electrons heavier are left out.", "These are the figures of the magnetic order that is given, and can change much with that order.", "The remaining notes are on the crystal's structure and ground state.", "r²SCAN can give a metal moments that are too large, or that the real one lacks, and can choose the wrong order."], "structure": {"cell": {"a": 5.029, "c": 3.548}, "sites": [["Ca", "2e", 0, 0.5, 0.5], ["Co", "1a", 0, 0, 0], ["Au", "1c", 0.5, 0.5, 0], ["N", "1b", 0, 0, 0.5]], "relaxed_in": "r²SCAN", "starting_structure": "a calculated one from the Open Quantum Materials Database"}, "values": {"plasma_frequency_eV": 3.69, "rms_fermi_velocity_1e5_m_per_s": 4.99, "resistivity_times_mean_free_path_1e-16_ohm_m2": 19.1, "lowest_plasma_frequency_eV": 3.45, "highest_plasma_frequency_eV": 4.13, "resistivity_times_mean_free_path_along_best_axis_1e-16_ohm_m2": 19.0, "resistivity_times_mean_free_path_along_worst_axis_1e-16_ohm_m2": 19.2}, "ground_state": {"method": "r²SCAN", "program": "dft", "energy_above_hull_meV_per_atom": 28, "magnetic_order": "antiferromagnetic"}, "notes_on_the_results": {"notes": ["The plasma frequency is 3.45 eV in the ab plane and 4.13 along c, with a root mean square of 3.69. On their own k-mesh, these sums have 0.38 states per eV and atom at the Fermi level.", "The resistivity times λ is 19.0 × 10⁻¹⁶ Ω m² in the ab plane and 19.2 along c, with a harmonic mean of 19.1."]}, "run_times": {"this_property": ["r²SCAN single point with band energies, 7 runs (10 atoms, 512 k-points, spin-polarised): from 13 s (bands at 50 k-points) to 41 s (bands at 320 k-points) on 16 vCPUs (AMD EPYC), summing to 3.5 min.", "BoltzTraP2, band interpolation and Boltzmann transport, 4 runs (10 atoms): from 5 s (8 bands, 50 irreducible k-points) to 8 s (10 bands, 700 irreducible k-points) on 4 vCPUs (Intel Xeon), summing to 24 s.", "Together these used 58 vCPU-minutes."]}}